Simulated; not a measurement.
{"formula": "InAl4Se7", "space_group": "Pmn2_1", "property": "Bader charges", "method": {"name": "r²SCAN+rVV10, with Bader's analysis of the density", "program": "our DFT code", "known_error": "In our tests on over 100 crystals, our DFT code's and VASP's mean charges of an element differed by 0.01 e in the median, and by about 0.3 e at most, in perchlorates, where our DFT code's match a calculation with all the electrons."}, "notes": ["Sites are numbered by element in the order of the structure's list, and are given only where an element's atoms differ by 0.05 e or more.", "A Bader charge is not an oxidation state: in a salt it's usually smaller, and in an alloy it also counts how the atoms share the space.", "Our own script averages the atoms' charges, and gives any maximum of the density on a bond between two like atoms of a non-metal or metalloid to those atoms.", "The remaining notes are on the crystal's structure and ground state.", "r²SCAN+rVV10 can choose the wrong magnetic order, or give one to a crystal that really has none."], "caution": "The crystal's structure or ground state is in some doubt; see the notes after the results.", "structure": {"cell": {"a": 15.577, "b": 6.63, "c": 6.303}, "sites": [["In", "2a", 0, 0.0666, 0], ["Al", "4b", 0.1243, 0.3424, 0.4841], ["Al", "4b", 0.2443, 0.8205, 0.4924], ["Se", "2a", 0, 0.1411, 0.5685], ["Se", "4b", 0.1184, 0.6717, 0.6112], ["Se", "4b", 0.1244, 0.3386, 0.0997], ["Se", "4b", 0.2468, 0.8302, 0.1048]], "relaxed_in": "r²SCAN+rVV10", "starting_structure": "a calculated one from the Alexandria database"}, "values": {"mean_charges_e": {"In": 0.88, "Al": 2.22, "Se": -1.4}, "charges_of_unlike_sites_e": {"Se1": -1.31, "Se2": -1.43, "Se3": -1.28, "Se4": -1.52}, "mean_basin_volumes_Å3": {"In": 31.2, "Al": 6.2, "Se": 38.0}}, "ground_state": {"method": "r²SCAN+rVV10", "program": "our DFT code", "energy_above_hull_meV_per_atom": 82, "magnetic_order": "antiferromagnetic"}, "notes_on_the_results": {"notes": ["The remaining notes are on the crystal's structure and ground state.", "Where a spin is spread over several atoms, as here, the gap in r²SCAN+rVV10 was typically about half of HSE06's in our tests."]}, "run_times": {"this_property": ["Our DFT code, r²SCAN+rVV10 single point with Bader charges (48 atoms, 32 k-points, spin-polarised): 2.9 min on 16 vCPUs (Intel Xeon)."]}}